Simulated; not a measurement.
{"formula": "Sr6Ti3MoO14", "space_group": "Pmm2", "property": "band gap", "method": {"name": "HSE06, without phonons or spin–orbit coupling", "program": "dft", "known_error": "In our tests HSE06 left no gap in two magnets that are measured to have one of about 1 eV or more."}, "notes": ["The calculation keeps the crystal's symmetry, so it could miss a gap that needs orbitals or charges to order, or atoms to pair.", "Spin–orbit coupling, which is left out, can open a gap in a partly filled 4d or 5d shell.", "An atomic sphere holds only a third to three quarters of a 4d or 5d ion's spin.", "The remaining notes are on the crystal's structure and ground state.", "r²SCAN+U can choose the wrong magnetic order, or give one to a crystal that really has none.", "With a U, an order of the d orbitals can distort a crystal far more than it really does."], "caution": "The crystal's structure or ground state is in some doubt; see the notes after the results.", "values": {"band_gap_eV": 0.0, "sizes_of_the_largest_moments_within_atomic_spheres_μB": {"Mo": 0.9}}, "structure": {"cell": {"a": 3.903, "b": 3.94, "c": 20.499}, "sites": [["Sr", "1a", 0, 0, 0], ["Sr", "1a", 0, 0, 0.1816], ["Sr", "1a", 0, 0, 0.3758], ["Sr", "1d", 0.5, 0.5, 0.5049], ["Sr", "1d", 0.5, 0.5, 0.6875], ["Sr", "1d", 0.5, 0.5, 0.8701], ["Ti", "1a", 0, 0, 0.5909], ["Ti", "1a", 0, 0, 0.7842], ["Ti", "1d", 0.5, 0.5, 0.0865], ["Mo", "1d", 0.5, 0.5, 0.284], ["O", "1a", 0, 0, 0.4958], ["O", "1a", 0, 0, 0.6877], ["O", "1a", 0, 0, 0.8795], ["O", "1b", 0, 0.5, 0.0881], ["O", "1b", 0, 0.5, 0.2834], ["O", "1b", 0, 0.5, 0.5924], ["O", "1b", 0, 0.5, 0.7829], ["O", "1c", 0.5, 0, 0.0876], ["O", "1c", 0.5, 0, 0.2834], ["O", "1c", 0.5, 0, 0.5924], ["O", "1c", 0.5, 0, 0.783], ["O", "1d", 0.5, 0.5, 0.1825], ["O", "1d", 0.5, 0.5, 0.3857], ["O", "1d", 0.5, 0.5, 0.9912]], "relaxed_in": "r²SCAN+U (U = 1.4 eV on Ti and 2.7 eV on Mo)", "starting_structure": "a guess, made by putting other elements into another crystal's structure, and relaxing or resizing it with learned potentials"}, "ground_state": {"method": "r²SCAN+U", "program": "dft", "energy_above_hull_meV_per_atom": 7, "band_gap_eV": 0.0, "magnetic_order": "antiferromagnetic", "kind_of_order_is_decided_in_this_method": false}, "notes_on_the_results": {"notes": ["The remaining notes are on the crystal's structure and ground state.", "The crystal's structure is within 0.1 Å of space group P4mm.", "The crystal's relaxation began in space group P4mm with 24 atoms in the primitive cell, and didn't keep that symmetry.", "The magnetic order is undecided, since the states that were compared may fill their orbitals differently.", "The ground state's Fermi level lies about 1.2 eV above a gap of about 0.8 eV, with 4 electrons between them for every 48 atoms.", "The crystal comes out as a metal with its U, which suits insulators: a U favours moments, and an order of charges or orbitals that would open a gap can be missed."]}, "run_times": {"this_property": ["HSE06 single point with band energies, 2 runs (48 atoms, 18 k-points, bands at 7 k-points, spin-polarised): 14 to 15 min each on 32 vCPUs (AMD EPYC).", "PBEsol+U single point, 6 runs (48 atoms, 12 k-points, spin-polarised): 56 to 81 s each on 4 vCPUs (AMD EPYC), summing to 7.4 min.", "PBEsol+U search for the lowest filling of the orbitals (48 atoms, 12 k-points, spin-polarised, light settings): 7.9 min on 16 vCPUs (AMD EPYC).", "Together these used 18 vCPU-hours."]}}